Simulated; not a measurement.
{"formula": "Ba8Sb5Te", "space_group": "I-4", "property": "Mössbauer parameters", "of": {"nucleus": "121Sb"}, "method": {"name": "r²SCAN+rVV10", "program": "dft", "known_error": "In our tests its isomer shifts missed 16 measured ones by 0.5 mm/s on average, and its quadrupole couplings missed 83 measured ones of various elements, three of them Sb's, by 10% in the median."}, "notes": ["The parameters are for atoms at rest. Velocities are for the γ ray of 37.13 keV. The coupling is eQVzz, for the ground level's tabulated quadrupole moment Q of −543 mb (Stone, IAEA, INDC(NDS)-0833, 2021). A site's number counts its element's sites in the structure's order.", "The isomer shift is against InSb, from the density at the nucleus by a straight line that is fitted to the measured shifts of 16 sites. In our tests that line put InSb itself at +0.47 mm/s, and not at zero. How well it ranks similar crystals hasn't been tested.", "Spin–orbit coupling is left out, which can move the gradients at and beside Sb and Te. In our tests it moved some heavy elements' by next to nothing, and Bi's in Bi₂Se₃ by over half."], "caution": "Some of these results are doubtful; see the notes after them.", "values": {"sites": {"Sb1": {"isomer_shift_mm_per_s": 0.87, "quadrupole_coupling_mm_per_s": -2.34, "Vzz_1e21_V_per_m2": 5.34, "asymmetry": 0, "Vzz_axis": "along c"}, "Sb2": {"isomer_shift_mm_per_s": 0.95, "quadrupole_coupling_mm_per_s": -1.77, "Vzz_1e21_V_per_m2": 4.04, "asymmetry": 0.68, "Vzz_axis": "at right angles to c"}}, "mean_isomer_shift_mm_per_s": 0.93}, "structure": {"cell": {"a": 10.451, "c": 10.435}, "sites": [["Ba", "8g", 0.0733, 0.1755, 0.3025], ["Ba", "8g", 0.0728, 0.3214, 0.9445], ["Sb", "2a", 0, 0, 0], ["Sb", "8g", 0.1268, 0.2494, 0.6235], ["Te", "2c", 0, 0.5, 0.25]], "relaxed_in": "r²SCAN+rVV10", "starting_structure": "a guess, made by putting other elements into another crystal's structure, and relaxing or resizing it with learned potentials"}, "ground_state": {"method": "r²SCAN+rVV10", "program": "dft", "energy_above_hull_meV_per_atom": 15, "magnetic_order": "none"}, "notes_on_the_results": {"notes": ["At Sb1, a coarser mesh of k-points changes the quadrupole coupling by 0.21 mm/s.", "At Sb2, a coarser mesh of k-points changes the quadrupole coupling by 0.10 mm/s.", "By Löwdin's projections, Sb1's valence shell holds 1.54 s and 3.91 p electrons, of which the p orbital along the axis of Vzz holds 1.29 electrons, and the two across it 1.31 each on average; Sb2's valence shell holds 1.54 s and 3.93 p electrons, of which the p orbital along the axis of Vzz holds 1.30 electrons, and the two across it 1.31 each on average. These counts move charge from anions to cations, so they compare only between sites with like neighbours, and to about 0.03 electron. In our tests an imbalance of under 0.2 electron followed the gradient poorly. In a few test crystals an s electron was worth about −19 mm/s of shift, and a p electron +1.", "The remaining notes are on the crystal's structure and ground state.", "The ground state's Fermi level lies about 0.3 eV below a gap of about 1.2 eV, with 1 hole between them for every 14 atoms.", "Spin–orbit coupling takes the ground state's density of states at the Fermi level from 0.71 to 0.43 per eV per atom. So large a change may come from a sharp peak, and is then unreliable."]}, "run_times": {"this_property": ["r²SCAN+rVV10 single point with electric field gradients, 2 runs (14 atoms): 32 s (192 k-points) and 35 s (7×7×7 k-mesh) on 16 vCPUs (AMD EPYC).", "r²SCAN+rVV10 single point (14 atoms, 192 k-points): 40 s on 16 vCPUs (AMD EPYC).", "Together these used 29 vCPU-minutes."]}}